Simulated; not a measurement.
{"formula": "MgGa2SiN4", "space_group": "I-42m", "property": "electronic permittivity and Born charges", "method": {"name": "HSE06 perturbation theory, with the ions held, on the structure from r²SCAN", "program": "dft", "known_error": "In our tests of HSE06 on 19 crystals without moments, the electronic permittivity was typically 2% from the measured one, and at worst 35% too low."}, "notes": ["The indices and the reflectance, at normal incidence, hold well below the gap and above the vibrations, and the polarisability is by Clausius and Mossotti's relation. A single permittivity is a mean over directions, and the single index and the reflectance follow from the mean electronic permittivity. The principal indices are listed lowest first, and the birefringence is their spread.", "Tensors have x along a and y in the plane of a and b, and a Born tensor is that of the atom at its site's listed position, with a row for each direction of the field.", "The structure's stability wasn't tested in HSE06.", "The remaining notes are on the crystal's structure and ground state.", "The gap in r²SCAN is typically 20 to 30% too narrow, by our tests."], "structure": {"cell": {"a": 4.538, "c": 8.505}, "sites": [["Mg", "2a", 0, 0, 0], ["Ga", "4d", 0, 0.5, 0.25], ["Si", "2b", 0, 0, 0.5], ["N", "8i", 0.2211, 0.2211, 0.3793]], "relaxed_in": "r²SCAN", "starting_structure": "a calculated one from the Alexandria database"}, "values": {"electronic_permittivity": 4.61, "refractive_index": 2.15, "principal_refractive_indices": [2.143, 2.143, 2.158], "birefringence": 0.015, "reflectance_below_the_gap": 0.133, "electronic_polarisability_Å3_per_formula_unit": 11.4, "electronic_permittivity_tensor": [[4.59, 0, 0], [0, 4.59, 0], [0, 0, 4.66]], "born_charges_e": [{"site": "Mg", "mean": 1.97, "tensor": [[1.97, 0, 0], [0, 1.97, 0], [0, 0, 1.96]]}, {"site": "Ga", "mean": 2.68, "tensor": [[2.76, 0.1, 0], [-0.1, 2.76, 0], [0, 0, 2.52]]}, {"site": "Si", "mean": 3.06, "tensor": [[2.79, 0, 0], [0, 2.79, 0], [0, 0, 3.6]]}, {"site": "N", "mean": -2.59, "tensor": [[-2.57, 0.07, 0.37], [0.07, -2.57, 0.37], [0.37, 0.37, -2.65]]}]}, "ground_state": {"method": "r²SCAN", "program": "dft", "energy_above_hull_meV_per_atom": 29, "magnetic_order": "none"}, "run_times": {"this_property": ["HSE06 single point (8 atoms, 32 k-points): 9 s on 16 vCPUs (AMD EPYC).", "HSE06 DFPT permittivity and Born charges with their ground state, 2 runs (8 atoms): 2.3 min (32 k-points) and 6.2 min (5×5×5 k-mesh, 6×6×6 k-mesh for the field's response in a reduced basis, 10×10×10 k-mesh for the sum of the electric susceptibility, 3×3×3 k-mesh for the exact exchange in that response) on 16 vCPUs (AMD EPYC).", "Together these used 2.3 vCPU-hours."]}}